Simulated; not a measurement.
{"formula": "CrSnSe3", "space_group": "P2_1/m", "property": "lattice thermal conductivity", "of": {"temperature_K": 600}, "method": {"name": "the phonons' Boltzmann equation with three-phonon, four-phonon and isotope scattering but none by electrons or spins, and wave-like tunnelling between branches, on forces from r²SCAN+rVV10", "program": "The DFT code, phono3py 4.13 and FourPhonon 1.3, with our own scripts for the force constants", "known_error": "In our test on six metals, against the lattice's part in published calculations that have the electrons' scattering, three came within 15% and three were about 2 to 4 times too high, and four carbides and nitrides that we checked for their high values were 4 to 9 times too high."}, "notes": ["The crystal is taken as perfectly ordered, and any mixing of its elements on one kind of site, as in a solid solution, would usually lower the conductivity, and greatly if their masses differ widely.", "The conductivity is a mean over directions, for the perfect lattice as it is at 0 K, whether or not that survives to this temperature.", "The force constants were fitted to the forces in 142 randomly displaced supercells, without the long-range forces of Born charges, which need a gap.", "Across weak bonds the value is the least sure: in three layered crystals, other random supercells moved it by 11 to 24%, and the ratio of the best direction to the worst by up to 37%.", "The forces are those of the antiferromagnetic state that was calculated, at 0 K. Heat that the spins carry is left out, and so is their scattering of phonons. That scattering would lower the lattice's part, above all where the spins are disordered.", "The strongest bonds set the cubic forces' share, which says little of a loosely held atom.", "The carriers' medians are weighted by the heat that each mode carries, and that of the free path needn't be the product of the other two. These medians follow whichever modes still carry the heat, so more scattering can raise them.", "The carriers' speed along a direction is only its part that way, and the figures that name no direction are of the mean.", "Branches are counted from the lowest at each wavevector.", "The phonons' mesh has 945 wavevectors, and a listed mode's share of the heat is that of all its equivalent wavevectors together. The modes nearest Γ also stand for the longer waves that the mesh misses, so their shares, and those of the lowest frequencies, depend on the mesh.", "Tunnelling between branches is in the conductivity, and is left out of the shares of the heat and of the medians.", "An element's sites are numbered in the order in which the structure lists them.", "The heat capacity and the diffusivity too are the vibrations' alone.", "The supercells' electrons are smeared by 0.2 eV, which weakens any anomaly that comes from the Fermi surface.", "Wavevectors q are in the reciprocal axes of the conventional cell.", "The values leave out spin–orbit coupling.", "The remaining notes are on the crystal's structure and ground state.", "Without a U, r²SCAN+rVV10 can turn an insulating sulfide or selenide with moments into a metal, as r²SCAN did GaV₄S₈ in our tests, though most such metals had no gap in HSE06 either.", "r²SCAN+rVV10 can give a metal moments that are too large, or that the real one lacks, and can choose the wrong order."], "structure": {"cell": {"a": 6.701, "b": 3.796, "c": 9.208, "beta": 89.25}, "sites": [["Cr", "2e", 0.0767, 0.25, 0.3313], ["Sn", "2e", 0.4257, 0.25, 0.7038], ["Se", "2e", 0.0627, 0.25, 0.8197], ["Se", "2e", 0.3756, 0.25, 0.1579], ["Se", "2e", 0.7732, 0.25, 0.5095]], "relaxed_in": "r²SCAN+rVV10", "starting_structure": "a calculated one from the Alexandria database"}, "values": {"conductivity_W_per_m_K": 1.8, "conductivity_by_axis_W_per_m_K": {"a": 2.1, "b": 3.0, "c": 0.52}, "isotopically_pure_conductivity_W_per_m_K": 1.9, "conductivity_in_100_nm_grains_W_per_m_K": 1.4, "conductivity_by_axis_within_one_100_nm_grain_W_per_m_K": {"a": 1.5, "b": 2.3, "c": 0.28}, "frequency_below_which_heat_is_carried_in_100_nm_grains_cm-1": {"50%": 45, "90%": 107}, "percent_of_heat_by_the_lowest_three_branches_in_100_nm_grains": 64, "lattice_thermal_diffusivity_mm2_per_s": 1.1, "isochoric_heat_capacity_MJ_per_m3_K": 1.75, "heat_carriers": {"median_free_path_nm": 29, "median_speed_km_per_s": 2.1, "median_lifetime_ps": 11, "percent_of_heat_capacity_that_carries_half_the_heat": 0.76}, "heat_carriers_along_the_best_direction": {"median_speed_km_per_s": 1.8, "median_lifetime_ps": 7.1, "percent_of_heat_capacity_that_carries_half_the_heat": 1.1}, "heat_carriers_along_the_worst_direction": {"median_speed_km_per_s": 1.4, "median_lifetime_ps": 54, "percent_of_heat_capacity_that_carries_half_the_heat": 0.04}, "frequency_below_which_heat_is_carried_cm-1": {"50%": 35, "90%": 96}, "percent_of_heat_by_frequency_cm-1": {"0 to 20": 15, "20 to 40": 43, "40 to 60": 19, "60 to 80": 8, "80 to 100": 7, "100 to 120": 4, "over 120": 5}, "percent_of_heat_by_branch": {"1": 20, "2": 25, "3": 28, "4": 7, "5": 3, "6": 2, "7 to 30": 15}, "modes_that_carry_the_most_heat": [{"branch": 3, "at": "q = (0, 1/15, 1/7)", "equivalent_wavevectors": 4, "frequency_cm-1": 27, "speed_km_per_s": 3.9, "lifetime_ps": 32, "percent_of_heat": 3.5}, {"branch": 3, "at": "q = (0, 1/15, 0)", "equivalent_wavevectors": 2, "frequency_cm-1": 25, "speed_km_per_s": 4.2, "lifetime_ps": 43, "percent_of_heat": 3.4}, {"branch": 3, "at": "q = (1/9, 0, 0)", "equivalent_wavevectors": 2, "frequency_cm-1": 25, "speed_km_per_s": 4.4, "lifetime_ps": 34, "percent_of_heat": 2.7}, {"branch": 3, "at": "q = (0, 0, 1/7)", "equivalent_wavevectors": 2, "frequency_cm-1": 14, "speed_km_per_s": 2.6, "lifetime_ps": 97, "percent_of_heat": 2.4}, {"branch": 3, "at": "q = (1/9, 1/15, 0)", "equivalent_wavevectors": 4, "frequency_cm-1": 34, "speed_km_per_s": 4.0, "lifetime_ps": 16, "percent_of_heat": 1.9}, {"branch": 3, "at": "q = (1/9, 0, 1/7)", "equivalent_wavevectors": 2, "frequency_cm-1": 27, "speed_km_per_s": 4.0, "lifetime_ps": 27, "percent_of_heat": 1.5}, {"branch": 3, "at": "q = (1/9, 0, −1/7)", "equivalent_wavevectors": 2, "frequency_cm-1": 26, "speed_km_per_s": 4.0, "lifetime_ps": 25, "percent_of_heat": 1.4}, {"branch": 1, "at": "q = (0, 1/15, 1/7)", "equivalent_wavevectors": 4, "frequency_cm-1": 14, "speed_km_per_s": 1.9, "lifetime_ps": 55, "percent_of_heat": 1.3}], "heat_capacity_weighted_anharmonic_linewidth_percent_of_frequency": 3.2, "cubic_forces_at_classical_thermal_displacements_percent_of_harmonic": 27, "four_phonon_percent_of_heat_carrying_phonons_scattering": 14, "tunnelling_percent_of_conductivity": 6}, "ground_state": {"method": "r²SCAN+rVV10", "program": "dft", "energy_above_hull_meV_per_atom": 39, "magnetic_order": "antiferromagnetic"}, "notes_on_the_results": {"notes": ["In r²SCAN+rVV10 the crystal has no gap, or one of under 0.1 eV. Heat that electrons carry, which is most of a good metal's, is left out, and so is their scattering of phonons. In our test, InAs, InSb and black phosphorus, whose calculated gaps are under 0.1 eV, came within 13% of their measured conductivities. Cu, TiC and θ-TaN came within 15% of the lattice's part in published calculations that have that scattering, but W was 4 times as high. Al was about 2 to 3.5 times as high as published even without it. TiN, HfN, TaC and NbC, which were checked for their high values, were 4 to 9 times as high as published lattice parts.", "The conductivity would be 18% higher without four-phonon scattering, and 3% lower in the relaxation-time approximation.", "Our own correction for the longest sound waves, which phono3py's mesh samples poorly, gives 12% of the conductivity.", "The grains' walls are taken to scatter every phonon. The conductivity in grains includes 0.10 W/(m K) of tunnelling, which was calculated again with the walls' scattering added to the modes' widths. The values by axis within one grain include tunnelling.", "Tunnelling isn't calculated again for the mean values without four-phonon scattering and with one isotope of each element, but is held at 0.10 W/(m K).", "By the fitted force constants, the lowest optical mode at Γ is 44 cm⁻¹, moving the atoms mostly along b, with 62% of its kinetic energy on Sn and 36% on Se (29% on Se2); and the lowest mode of the waves that double the cell, at q = (0, 0, 1/2), is 15 cm⁻¹, moving the atoms mostly along b, with 58% of its kinetic energy on Se (20% on Se3 and 19% on Se1), 29% on Sn and 13% on Cr. Under 40 cm⁻¹ the fit can be off by tens of cm⁻¹, and can hide a weak instability. A mode can be low because its atoms are heavy, so these shares needn't show which atom is held most loosely.", "A separate calculation of its harmonic spectrum, by frozen waves, found no imaginary mode at its own wavevectors."]}, "run_times": {"this_property": ["Drawing of randomly displaced supercells: 1 s on 4 vCPUs (Intel Xeon).", "r²SCAN+rVV10 single point, 146 runs (spin-polarised): from 23 s (30 atoms, 36 k-points) to 3.2 min (30 atoms, 80 k-points) on 16 vCPUs, summing to 3.0 h.", "phono3py and FourPhonon, phonon Boltzmann transport with three-phonon scattering and randomly sampled four-phonon processes, after a fit of force constants to given forces (10 atoms, 945 three-phonon q-points): 6.4 min on 16 vCPUs (AMD EPYC).", "Together these used 49 vCPU-hours."]}}